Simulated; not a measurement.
{"material": "amorphous SiO₂/largely crystalline HfO₂ with an oxide layer of 75% Be and 25% Ti", "family": "dipole layers between amorphous silica and largely crystalline hafnia", "design": {"dopant": "Ti", "codopant": "Be", "share": 75}, "added_cations_1e14_per_cm2": {"Be": 5.44, "Ti": 1.81}, "method": "Learned potentials made this structure. NEP89 quenched the two films, and PET-MAD relaxed them, and then, with every mass set to 25 u, melted the middle of the stack at 5000 K, held it at 3200 K for 4.5 ps, cooled it to 1400 K in 9 ps and then to 100 K, and relaxed it. r²SCAN at 500 eV (PAW, Γ point, dipole correction) then relaxed it for up to 12 steps, towards 0.12 eV/Å. Atoms tagged 0 stayed where the potentials put them, and those tagged 2 moved as one body. The undoped stacks' and crystalline oxides' values were calculated beforehand in the DFT code, with the same PAW files. A threshold shift is the vacuum step of a blank, which is the same stack with a layer of HfO₂, less this stack's.", "check_against_measurements": "This method missed its check: for six elements, differences between mean shifts were 0.32 V off, where 0.25 was allowed and predicting no change gives 0.44. That supports a large change's direction, and not its size. The other quantities are unchecked. No measured shift was compared for Be. Measured with Ti alone, in other stacks: about +0.25 V for 1 nm of its oxide (Maeng et al., Applied Physics Letters 96, 082905, 2010).", "limits": "There is no silicon channel, gate metal or fixed charge, and the layer was put at the interface by hand. The potentials have no explicit long-range electrostatics. PET-MAD's energies favour large dipoles more than r²SCAN's do, so it probably exaggerates differences between layers. The slab's free faces can set its gap. The melt's height is fixed by an assumed volume for each oxide, which the added thickness mostly repeats.", "note": "This is one small glass. Its step scatters from glass to glass by 0.6 to 1.2 V, depending on the layer, so only the mean of many is a prediction. A state's shares are as the DFT code divides it among the atoms, and another division would give other shares.", "zero_of_the_shifts": "The blank only adds HfO₂ to HfO₂, which should shift nothing, yet its vacuum step lies 0.26 ± 0.05 V from that of the stack with no layer, for an unknown cause. So the zero of these shifts is unsure by about that much, and those from the blank were mostly more negative than the measured ones.", "threshold_shift_of_all_cells_V": {"mean": 0.125, "standard_error": 0.074, "cells": 128, "mean_from_the_stack_with_no_layer": 0.389}, "r2SCAN": {"vacuum_step_hafnia_less_silica_eV": -1.985, "slab_gap_eV": 3.162, "highest_filled_state_shares": {"O": 0.96, "Si": 0.03, "Hf": 0.01, "Be": 0.0, "Ti": 0.0}, "lowest_empty_state_shares": {"O": 0.19, "Si": 0.0, "Hf": 0.04, "Be": 0.01, "Ti": 0.76}, "threshold_shift_V": 0.978, "largest_force_left_eV_per_angstrom": 0.119, "dopants": {"Be": {"effective_coordination_number": 3.51, "oxygen_bond_angstrom": 1.603, "share_of_its_oxygens_on_Si": 0.22, "share_of_its_oxygens_on_Hf": 0.78}, "Ti": {"effective_coordination_number": 4.39, "oxygen_bond_angstrom": 1.878, "share_of_its_oxygens_on_Si": 0.1, "share_of_its_oxygens_on_Hf": 0.8}}, "Si_O_Si_bridges": 42, "oxygens_on_one_Si": 12, "O_O_bonds": 0}, "structure_from_the_learned_potentials": {"cell_angstrom": [10.5, 10.5, 28.0], "elements": "O Si O Si O O O O O O Si O Si O O O O Si O Si O O O Si O O Si O O O O Si Si Si O O Si O Si O O O O O O O Si Si Si O Si O Si Si O Si O O O O Si O Si Si O O O O O O Si O O Hf O O Hf Hf Hf Hf O Hf O O Hf O Hf Hf Hf Hf O Hf O O O Hf O O Hf Hf O O O O O O O O O O O Hf Hf O O O O O Hf O Hf Hf O Hf Hf O O O Hf O O O O O O O Hf O O O O O O O Be O Be Be O Be O Be Ti O O O Be O O Ti O O", "tags": "011100111010010010100100011001100000111000110001110100000111101111111011211212222112122221111221122112222122121211212221211211122221121111121211111111111111111111", "positions_angstrom": [[3.092, 1.121, 7.654], [8.884, 9.858, 10.061], [5.337, 5.918, 9.909], [4.992, 9.113, 12.132], [2.183, 6.984, 5.863], [3.866, 6.94, 7.904], [1.685, 2.225, 9.616], [9.876, 8.629, 9.527], [5.157, 1.039, 15.69], [9.058, 6.115, 8.572], [2.437, 9.949, 11.019], [5.565, 9.463, 7.496], [1.804, 0.98, 8.62], [9.228, 3.675, 10.359], [3.583, 2.873, 5.84], [0.832, 9.074, 6.501], [10.27, 0.13, 13.968], [8.568, 6.41, 7.062], [1.986, 10.087, 9.463], [7.041, 9.083, 8.057], [3.903, 4.361, 8.137], [3.609, 8.897, 11.294], [1.005, 6.893, 8.175], [4.42, 4.039, 6.623], [9.868, 6.897, 6.172], [5.728, 7.697, 11.925], [10.012, 4.747, 11.256], [9.535, 0.22, 5.493], [8.294, 2.97, 8.123], [0.564, 1.647, 11.968], [2.938, 0.907, 11.483], [8.001, 0.454, 6.026], [0.483, 0.132, 6.228], [3.167, 1.306, 6.049], [6.786, 10.088, 5.288], [8.024, 4.979, 6.439], [2.436, 4.795, 11.458], [10.394, 6.24, 10.656], [3.877, 5.459, 13.676], [7.524, 7.674, 7.304], [7.779, 2.079, 5.847], [0.487, 0.898, 7.675], [7.41, 9.206, 9.644], [9.658, 4.947, 12.79], [7.997, 10.326, 7.555], [5.934, 3.531, 6.83], [3.774, 6.914, 6.259], [8.432, 2.429, 9.681], [1.962, 2.216, 11.232], [1.136, 9.552, 11.917], [7.532, 3.424, 6.771], [2.472, 5.609, 12.864], [3.947, 5.738, 9.01], [5.308, 9.598, 5.899], [4.627, 8.132, 5.547], [0.841, 7.464, 6.651], [4.285, 0.281, 5.481], [7.18, 2.186, 10.688], [4.715, 9.272, 13.757], [2.54, 1.364, 14.654], [0.038, 0.158, 12.367], [4.343, 5.45, 5.795], [10.234, 7.027, 9.265], [5.858, 6.157, 11.449], [7.36, 5.771, 11.834], [1.0, 4.075, 11.235], [3.127, 3.331, 11.64], [2.811, 5.684, 10.166], [3.806, 4.315, 14.884], [1.712, 0.873, 5.416], [8.42, 2.967, 15.154], [4.921, 5.271, 12.472], [3.678, 3.133, 20.705], [8.17, 5.888, 13.693], [8.595, 7.76, 14.177], [8.879, 8.38, 22.66], [1.144, 8.086, 17.192], [10.176, 3.128, 22.288], [2.264, 8.381, 21.187], [4.928, 3.129, 22.289], [6.399, 10.129, 20.898], [6.727, 1.455, 12.494], [2.586, 6.454, 16.869], [8.928, 6.628, 20.702], [8.73, 9.541, 14.902], [8.878, 1.382, 22.659], [10.175, 6.628, 22.287], [10.177, 10.128, 22.289], [7.513, 1.379, 21.184], [0.878, 4.518, 17.722], [7.745, 8.445, 19.082], [6.278, 1.537, 17.495], [6.488, 5.649, 14.819], [8.928, 10.128, 20.702], [3.63, 8.382, 22.663], [1.044, 0.71, 15.814], [7.589, 6.902, 17.125], [3.629, 4.886, 22.664], [2.263, 4.882, 21.188], [3.726, 6.433, 18.566], [8.734, 4.574, 15.353], [0.82, 4.879, 22.71], [3.629, 1.382, 22.662], [8.879, 4.881, 22.66], [1.15, 6.631, 20.899], [4.917, 5.485, 17.159], [8.929, 3.129, 20.701], [6.072, 8.378, 22.708], [10.331, 5.106, 19.336], [6.401, 3.128, 20.899], [9.49, 1.88, 15.729], [4.927, 10.128, 22.289], [9.042, 10.165, 18.577], [2.506, 8.244, 18.938], [6.071, 1.379, 22.71], [1.218, 2.704, 16.71], [1.15, 3.129, 20.9], [1.15, 10.131, 20.9], [7.514, 4.879, 21.184], [7.688, 1.206, 18.967], [2.262, 1.38, 21.188], [6.861, 5.082, 16.607], [5.746, 8.712, 15.815], [7.513, 8.38, 21.185], [3.543, 10.078, 18.542], [2.54, 4.745, 18.988], [5.432, 10.276, 18.042], [3.678, 10.13, 20.704], [4.926, 6.628, 22.288], [6.399, 6.629, 20.897], [3.679, 6.632, 20.704], [7.126, 2.978, 16.27], [5.038, 2.165, 13.254], [0.821, 8.379, 22.712], [2.363, 9.92, 16.891], [2.836, 1.386, 19.083], [9.067, 6.653, 18.624], [0.1, 9.211, 15.929], [7.811, 4.932, 18.98], [0.821, 1.378, 22.712], [4.041, 6.74, 14.697], [6.071, 4.878, 22.71], [10.269, 8.425, 18.607], [10.466, 0.728, 17.741], [10.182, 2.203, 17.185], [9.668, 3.369, 17.933], [4.823, 8.075, 14.742], [5.714, 10.141, 14.853], [7.128, 0.013, 14.154], [9.156, 3.954, 19.237], [7.923, 2.627, 13.675], [3.83, 5.729, 15.995], [4.1, 2.247, 14.719], [4.995, 2.694, 18.261], [5.087, 7.889, 18.481], [5.855, 10.362, 11.687], [3.775, 2.661, 19.166], [9.138, 0.92, 9.607], [0.018, 6.312, 17.109], [6.479, 8.511, 17.52], [7.941, 9.859, 16.851], [9.108, 10.118, 11.698]]}, "structure_after_r2SCAN": {"cell_angstrom": [10.5, 10.5, 28.0], "elements": "O Si O Si O O O O O O Si O Si O O O O Si O Si O O O Si O O Si O O O O Si Si Si O O Si O Si O O O O O O O Si Si Si O Si O Si Si O Si O O O O Si O Si Si O O O O O O Si O O Hf O O Hf Hf Hf Hf O Hf O O Hf O Hf Hf Hf Hf O Hf O O O Hf O O Hf Hf O O O O O O O O O O O Hf Hf O O O O O Hf O Hf Hf O Hf Hf O O O Hf O O O O O O O Hf O O O O O O O Be O Be Be O Be O Be Ti O O O Be O O Ti O O", "tags": "011100111010010010100100011001100000111000110001110100000111101111111011211212222112122221111221122112222122121211212221211211122221121111121211111111111111111111", "positions_angstrom": [[3.092, 1.121, 7.654], [8.887, 9.838, 10.026], [5.351, 5.902, 9.87], [4.951, 9.025, 12.029], [2.183, 6.984, 5.863], [3.866, 6.94, 7.904], [1.69, 2.205, 9.626], [9.881, 8.617, 9.505], [5.075, 0.883, 15.542], [9.058, 6.115, 8.572], [2.434, 9.877, 10.947], [5.565, 9.463, 7.496], [1.804, 0.98, 8.62], [9.178, 3.65, 10.379], [3.583, 2.873, 5.84], [0.832, 9.074, 6.501], [10.28, -0.004, 13.903], [8.568, 6.41, 7.062], [1.965, 10.061, 9.411], [7.041, 9.083, 8.057], [3.903, 4.361, 8.137], [3.596, 8.796, 11.152], [1.005, 6.893, 8.175], [4.42, 4.039, 6.623], [9.868, 6.897, 6.172], [5.711, 7.611, 11.92], [9.998, 4.721, 11.24], [9.535, 0.22, 5.493], [8.294, 2.97, 8.123], [0.566, 1.578, 11.956], [2.937, 0.824, 11.449], [8.001, 0.454, 6.026], [0.483, 0.132, 6.228], [3.167, 1.306, 6.049], [6.786, 10.088, 5.288], [8.024, 4.979, 6.439], [2.403, 4.739, 11.419], [10.372, 6.226, 10.658], [3.854, 5.347, 13.586], [7.524, 7.674, 7.304], [7.779, 2.079, 5.847], [0.487, 0.898, 7.675], [7.41, 9.191, 9.638], [9.671, 4.885, 12.788], [7.997, 10.326, 7.555], [5.934, 3.531, 6.83], [3.774, 6.914, 6.259], [8.422, 2.405, 9.662], [1.962, 2.141, 11.233], [1.137, 9.475, 11.849], [7.532, 3.424, 6.771], [2.436, 5.56, 12.817], [3.947, 5.738, 9.01], [5.308, 9.598, 5.899], [4.627, 8.132, 5.547], [0.841, 7.464, 6.651], [4.285, 0.281, 5.481], [7.131, 2.128, 10.605], [4.596, 9.206, 13.633], [2.484, 1.235, 14.527], [0.045, 0.079, 12.313], [4.343, 5.45, 5.795], [10.237, 7.014, 9.262], [5.851, 6.08, 11.415], [7.338, 5.67, 11.823], [0.973, 4.037, 11.179], [3.087, 3.273, 11.66], [2.81, 5.649, 10.154], [3.737, 4.194, 14.778], [1.712, 0.873, 5.416], [8.351, 2.802, 15.078], [4.874, 5.169, 12.367], [3.49, 2.934, 20.52], [8.129, 5.733, 13.678], [8.478, 7.631, 14.132], [8.69, 8.181, 22.474], [1.004, 7.906, 17.038], [9.987, 2.93, 22.103], [2.076, 8.182, 21.002], [4.739, 2.93, 22.104], [6.21, 9.93, 20.712], [6.687, 1.362, 12.389], [2.493, 6.333, 16.684], [8.739, 6.429, 20.517], [8.652, 9.432, 14.778], [8.69, 1.183, 22.474], [9.987, 6.429, 22.102], [9.988, 9.929, 22.103], [7.324, 1.18, 20.999], [0.681, 4.303, 17.56], [7.571, 8.264, 18.91], [6.162, 1.354, 17.34], [6.421, 5.375, 14.72], [8.739, 9.929, 20.517], [3.441, 8.183, 22.478], [1.0, 0.552, 15.692], [7.428, 6.716, 16.987], [3.44, 4.687, 22.478], [2.074, 4.683, 21.003], [3.556, 6.253, 18.4], [8.704, 4.391, 15.329], [0.631, 4.68, 22.525], [3.44, 1.183, 22.477], [8.69, 4.682, 22.475], [0.962, 6.432, 20.714], [4.79, 5.304, 17.063], [8.74, 2.93, 20.516], [5.884, 8.179, 22.522], [10.128, 4.908, 19.165], [6.212, 2.93, 20.714], [9.353, 1.641, 15.636], [4.738, 9.929, 22.104], [8.913, 9.977, 18.414], [2.308, 8.058, 18.789], [5.883, 1.18, 22.525], [1.084, 2.498, 16.564], [0.961, 2.93, 20.715], [0.962, 9.932, 20.714], [7.325, 4.68, 20.999], [7.552, 1.02, 18.813], [2.074, 1.182, 21.003], [6.715, 4.862, 16.541], [5.683, 8.592, 15.634], [7.324, 8.181, 20.999], [3.44, 9.828, 18.371], [2.32, 4.608, 18.815], [5.325, 10.108, 17.884], [3.49, 9.932, 20.519], [4.738, 6.43, 22.103], [6.21, 6.43, 20.712], [3.49, 6.433, 20.518], [7.026, 2.795, 16.143], [5.001, 2.074, 13.156], [0.632, 8.181, 22.526], [2.282, 9.709, 16.712], [2.73, 1.151, 18.897], [8.927, 6.477, 18.445], [-0.042, 9.047, 15.829], [7.628, 4.713, 18.766], [0.632, 1.18, 22.527], [4.042, 6.616, 14.61], [5.883, 4.679, 22.525], [10.106, 8.224, 18.453], [10.384, 0.51, 17.642], [10.064, 1.954, 17.071], [9.524, 3.109, 17.813], [4.721, 7.992, 14.594], [5.635, 10.03, 14.694], [7.056, -0.087, 14.016], [8.973, 3.75, 19.063], [7.89, 2.53, 13.573], [3.741, 5.599, 15.878], [4.036, 2.129, 14.601], [4.869, 2.51, 18.095], [4.847, 7.789, 18.264], [5.803, 10.279, 11.582], [3.65, 2.412, 18.997], [9.154, 0.906, 9.607], [-0.108, 6.13, 16.958], [6.336, 8.339, 17.353], [7.81, 9.695, 16.703], [9.098, 10.073, 11.669]]}, "run_times": ["melt and quench of 2 cells with the learned potential PET-MAD, 64 runs (162 atoms): 3,351 to 7,059 s each on 4 vCPUs (AMD EPYC).", "r²SCAN relaxation, 128 runs (162 atoms): 124 to 1,234 s each on 16 vCPUs (AMD EPYC, Intel Xeon).", "HSE06 single point, 4 runs (162 atoms): 381 to 1,154 s each on 16 vCPUs (AMD EPYC, Intel Xeon)."]}